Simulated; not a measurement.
{"formula": "TiS2", "space_group": "P-3m1", "property": "lattice thermal conductivity", "of": {"temperature_K": 300}, "method": {"name": "the phonons' Boltzmann equation by relaxation times, with three-phonon and isotope scattering, and wave-like tunnelling between branches, on forces from r²SCAN+rVV10", "program": "The DFT code and phono3py 4.13, with our own scripts for the force constants", "known_error": "In our tests near 300 K, some in PBEsol, crystals that were too anharmonic for this method or had imaginary modes came out at 0.3 to 4 times the measured value."}, "notes": ["Wavevectors q are in the reciprocal axes of the conventional cell."], "caution": "Some of these results are doubtful; see the notes after them.", "structure": {"cell": {"a": 3.411, "c": 5.74}, "sites": [["Ti", "1a", 0, 0, 0], ["S", "2d", "1/3", "2/3", 0.2448]], "relaxed_in": "r²SCAN+rVV10", "starting_structure": "a measured one from the Crystallography Open Database"}, "values": {"conductivity_W_per_m_K": null}, "measured": ["The measured thermal conductivity of the lattice is 6.3 W/(m K), in the basal plane, in a crystal with 1 to 1.5% excess titanium, at 300 K (quoted by Daou et al., arXiv:1504.04135, 2015).", "Defects scatter too, so a real sample's value tends to lie below a perfect crystal's."], "ground_state": {"method": "r²SCAN+rVV10", "program": "dft", "energy_above_hull_meV_per_atom": 0, "magnetic_order": "none"}, "notes_on_the_results": {"notes": ["The conductivity isn't settled, since the fitted force constants give imaginary phonons, among them one of 15i cm⁻¹ at q = (0, 10/21, 3/13) (in the Brillouin zone of P-3m1), with 88% of its kinetic energy on Ti and 12% on S, so the crystal may be unstable at 0 K in this method, though the fit's error can be as large in a soft mode.", "With the imaginary modes simply left out, phono3py gives 3.5 W/(m K) at 300 K, as a mean over directions, with principal values from 1.4 to 4.5. That is by relaxation times and tunnelling, and without four-phonon scattering. It may be far off, and counts as no value. In our test in DFT, five real crystals with modes of up to 110i cm⁻¹ came out at 0.3 to 1.9 times their measured conductivities.", "In its harmonic spectrum, by frozen waves, a mode at Γ or on the zone's boundary is too soft, beside the calculation's noise, to be sure of its frequency or that it's real.", "The remaining notes are on the crystal's structure and ground state.", "In r²SCAN+rVV10, a gap as narrow as this crystal's is often half the real one, or less."]}, "run_times": {"this_property": ["Drawing of randomly displaced supercells: 1 s on 4 vCPUs (AMD EPYC).", "r²SCAN+rVV10 single point, 38 runs: from 10 s (24 atoms, 18 k-points) to 60 s (24 atoms, 20 k-points) on 16 vCPUs, summing to 13 min.", "r²SCAN+rVV10 single point, 62 runs: from 16 s (18 atoms, 18 k-points) to 63 s (27 atoms, 12 k-points) on 4 vCPUs, summing to 32 min.", "phono3py, harmonic phonons, after a fit of force constants to given forces (3 atoms, 5,733 q-points): 9 s on 16 vCPUs (Intel Xeon).", "phono3py, phonon Boltzmann transport by relaxation times with three-phonon scattering, after a fit of force constants to given forces (3 atoms, 5,733 q-points): 4.7 min on 16 vCPUs (Intel Xeon).", "Together these used 7.0 vCPU-hours."]}}